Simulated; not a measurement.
{"formula": "V2Ni9As", "space_group": "P4/mmm", "property": "relaxed structure and formation energy", "method": {"name": "r²SCAN", "program": "dft", "known_error": "On magnetic metals in our tests, it missed measured formation enthalpies by 0.08 eV per atom and volumes by 2% on average. Its competing phases and elements may have used any of our builds. Put on one zero, their energies agreed within 0.13 meV per atom in nine of ten, but about one magnetic run in fifty ended in another state."}, "notes": ["A learned potential took the relaxation's first steps, and DFT finished it. No distortion of lower symmetry was looked for, except any that an order of spins or orbitals brings, so the crystal may be unstable against one.", "The hull is built from a list of measured and predicted phases of these elements, in the same method. Most of those were relaxed by a learned potential and then loosely by DFT, which in a few left the potential's cell as it was.", "In our tests the cohesive energies of 22 transition metals missed by 0.4 eV per atom on average, and a compound carries its elements' errors in proportion.", "The states at the Fermi level are averaged over about 0.1 eV.", "A label such as Ni1 counts that element's sites, in the structure's order.", "The formation energy is relative to bcc V, ferromagnetic fcc Ni and black As (not its usual form).", "Our list of phases has no other structure of this formula, so none was compared.", "r²SCAN can give a metal moments that are too large, or that the real one lacks, and can choose the wrong order."], "caution": "Some of these results are doubtful; see the notes after them.", "values": {"formation_energy_eV_per_atom": -0.161, "energy_above_hull_meV_per_atom": 52, "cohesive_energy_eV_per_atom": 4.67, "band_gap_eV": 0.0, "states_at_fermi_level_per_eV_per_atom": 0.8, "unenhanced_sommerfeld_coefficient_mJ_per_K2_per_mol_of_atoms": 1.88, "density_g_per_cm3": 8.84, "volume_Å3_per_atom": 11.03, "magnetic_order": "ferromagnetic", "kind_of_order_is_decided_in_this_method": false, "net_moment_μB_per_formula_unit": 1.83, "dimensions_of_bonding": 3, "is_polar": false, "nearest_neighbours_Å": {"V–Ni": 2.45, "Ni–Ni": 2.48, "Ni–As": 2.49}, "neighbours": {"V": "12 Ni (4 at 2.45, 4 at 2.49 and 4 at 2.51 Å) [cuboctahedron]", "Ni1": "4 As at 2.49 Å and 8 Ni at 2.55 Å", "Ni2": "8 Ni (4 at 2.48 and 4 at 2.49 Å) and 4 V at 2.51 Å [cuboctahedron]", "Ni3": "8 Ni at 2.48 Å and 4 V at 2.49 Å [cuboctahedron]", "Ni4": "2 V at 2.45 Å, 8 Ni (2 at 2.48, 4 at 2.49 and 2 at 2.55 Å) and 2 As at 2.55 Å", "As": "12 Ni (4 at 2.49 and 8 at 2.55 Å) [AsNi₁₂ cuboctahedron]"}, "shortest_distances_of_other_pairs_Å": {"V–V": 3.52}, "lowest_mixture_of_other_formulas": [{"formula": "VNi3", "space_group": "I4/mmm", "share_of_atoms": 0.667, "formation_energy_eV_per_atom": -0.223, "structure_is_from": "the Materials Project"}, {"formula": "Ni12As5", "space_group": "I4/m", "share_of_atoms": 0.283, "formation_energy_eV_per_atom": -0.224, "structure_is_by_analogy": true}, {"formula": "Ni", "share_of_atoms": 0.05}], "energy_above_that_mixture_meV_per_atom": 52}, "structure": {"cell": {"a": 3.521, "c": 10.678}, "sites": [["V", "2g", 0, 0, 0.3327], ["Ni", "1c", 0.5, 0.5, 0], ["Ni", "2e", 0, 0.5, 0.5], ["Ni", "2h", 0.5, 0.5, 0.3364], ["Ni", "4i", 0, 0.5, 0.1732], ["As", "1a", 0, 0, 0]], "relaxed_in": "r²SCAN", "before_relaxation": {"source": "a calculated one from the Alexandria database", "space_group": "P4/mmm", "cell": {"a": 3.563, "c": 10.776}, "sites": [["V", "2g", 0, 0, 0.3321], ["Ni", "1c", 0.5, 0.5, 0], ["Ni", "2e", 0, 0.5, 0.5], ["Ni", "2h", 0.5, 0.5, 0.3368], ["Ni", "4i", 0, 0.5, 0.1744], ["As", "1a", 0, 0, 0]]}}, "notes_on_the_results": {"notes": ["Through its 4 As, Ni1 shares edges with 12 Ni, and corners with 20 Ni (Ni–As–Ni 119 to 180°). Through its 2 As, Ni4 shares edges with 3 Ni, and corners with 16 Ni (Ni–As–Ni 58 to 180°). That count leaves out V.", "The magnetic order is undecided, since the lowest states are too close to rank with confidence."]}, "run_times": {"relaxation_and_ground_state": ["The learned potential PET-OMat, first guess at the structure, which DFT may not use (12 atoms): 11 s on 4 vCPUs (AMD EPYC).", "r²SCAN single point, 8 runs (12 atoms): from 17 s (324 k-points, light settings) to 3.4 min (324 k-points, spin-polarised, light settings) on 4 vCPUs (Intel Xeon), summing to 6.5 min.", "r²SCAN single point, 9 runs (spin-polarised): from 10 s (12 atoms, 726 k-points) to 86 s (24 atoms, 392 k-points) on 16 vCPUs, summing to 6.8 min.", "r²SCAN relaxation, 2 runs (12 atoms, 288 k-points): 16 s (6 steps) and 20 s (spin-polarised, 5 steps) on 16 vCPUs (Intel Xeon).", "r²SCAN single point, 4 runs (24 atoms, spin-polarised, light settings): from 4.3 min (192 k-points) to 5.8 min (200 k-points) on 16 vCPUs (Intel Xeon), summing to 20 min.", "r²SCAN single point with band energies (12 atoms, 784 k-points, bands at 175 k-points, spin-polarised): 45 s on 16 vCPUs (Intel Xeon).", "Together these used 8.0 vCPU-hours."]}}